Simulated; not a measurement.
{"formula": "Y4MgTe5", "space_group": "I4/m", "property": "relaxed structure and formation energy", "method": {"name": "r²SCAN+rVV10", "program": "dft"}, "notes": ["A learned potential took the relaxation's first steps, and DFT finished it. No distortion of lower symmetry was looked for, except any that an order of spins or orbitals brings, so the crystal may be unstable against one.", "The values with spin–orbit coupling rest on a further run, with no atom moved. All the others leave it out.", "The hull is built from a list of measured and predicted phases of these elements, in the same method. Most of those were relaxed by a learned potential and then loosely by DFT, which in a few left the potential's cell as it was.", "In our tests the cohesive energies of 22 transition metals missed by 0.4 eV per atom on average, and a compound carries its elements' errors in proportion.", "The states at the Fermi level are averaged over about 0.1 eV.", "A label such as Te1 counts that element's sites, in the structure's order.", "The formation energy is relative to hcp Y (ferromagnetic in r²SCAN+rVV10, unlike the real metal; the moments lower that metal by about 40 meV per Y atom), hcp Mg and trigonal Te.", "Our list of phases has no other structure of this formula, so none was compared."], "values": {"formation_energy_eV_per_atom": -1.414, "energy_above_hull_meV_per_atom": 90, "cohesive_energy_eV_per_atom": 4.59, "band_gap_eV": 0.0, "states_at_fermi_level_per_eV_per_atom": 0.49, "unenhanced_sommerfeld_coefficient_mJ_per_K2_per_mol_of_atoms": 1.15, "density_g_per_cm3": 5.94, "volume_Å3_per_atom": 28.44, "magnetic_order": "none", "formation_energy_with_spin_orbit_eV_per_atom": -1.405, "band_gap_with_spin_orbit_eV": 0.0, "states_at_fermi_level_with_spin_orbit_per_eV_per_atom": 0.49, "dimensions_of_bonding": 3, "is_polar": false, "nearest_neighbours_Å": {"Mg–Te": 2.91, "Y–Te": 3.05}, "neighbours": {"Y": "6 Te at 3.05 to 3.11 Å [YTe₆ octahedron, angles 84 to 96°]", "Mg": "6 Te (4 at 2.91 and 2 at 3.05 Å) [MgTe₆ octahedron]", "Te1": "2 Mg at 3.05 Å and 4 Y at 3.11 Å", "Te2": "1 Mg at 2.91 Å and 5 Y at 3.05 to 3.11 Å"}, "lowest_mixture_of_other_formulas": [{"formula": "Y5Te6", "space_group": "C2/m", "share_of_atoms": 0.88, "formation_energy_eV_per_atom": -1.663, "structure_is_from": "Alexandria"}, {"formula": "Mg", "share_of_atoms": 0.08}, {"formula": "MgTe", "space_group": "P6_3mc", "share_of_atoms": 0.04, "formation_energy_eV_per_atom": -1.029, "structure_is_from": "the Materials Project"}], "energy_above_that_mixture_meV_per_atom": 90}, "structure": {"cell": {"a": 9.658, "c": 6.097}, "sites": [["Y", "8h", 0.1915, 0.407, 0], ["Mg", "2a", 0, 0, 0], ["Te", "2b", 0, 0, 0.5], ["Te", "8h", 0.0994, 0.7158, 0]], "relaxed_in": "r²SCAN+rVV10", "before_relaxation": {"source": "a calculated one from the Alexandria database", "space_group": "I4/m", "cell": {"a": 9.741, "c": 6.122}, "sites": [["Y", "8h", 0.1876, 0.4085, 0], ["Mg", "2a", 0, 0, 0], ["Te", "2b", 0, 0, 0.5], ["Te", "8h", 0.1013, 0.7172, 0]]}}, "notes_on_the_results": {"notes": ["Through its 6 Te, Y shares edges with 9 Y and 3 Mg, and corners with 5 Y (Y–Te–Y 171 to 180°) and 1 Mg. Through its 6 Te, Mg shares edges with 12 Y, and corners with 4 Y and 2 Mg (Mg–Te–Mg 180°).", "No lower state came from starting with parallel or opposed spins."], "on_the_method": {"known_error": "On compounds with a large volume per atom in our tests, it missed measured formation enthalpies by 0.06 eV per atom and volumes by 1.7% on average. Its competing phases and elements may have used any of our builds. Put on one zero, their energies agreed within 0.13 meV per atom in nine of ten, but about one magnetic run in fifty ended in another state."}}, "run_times": {"relaxation_and_ground_state": ["The learned potential PET-MAD, first guess at the structure, which DFT may not use (10 atoms): 11 s on 4 vCPUs (Intel Xeon).", "r²SCAN+rVV10 single point, 5 runs (10 atoms): from 8 s (108 k-points, light settings) to 19 s (32 k-points, spin-polarised) on 4 vCPUs (Intel Xeon), summing to 70 s.", "r²SCAN+rVV10 single point, 6 runs: from 6 s (10 atoms, 320 k-points) to 11 s (20 atoms, 54 k-points, spin-polarised, light settings) on 16 vCPUs (AMD EPYC), summing to 47 s.", "r²SCAN+rVV10 relaxation (10 atoms, 160 k-points, 7 steps): 16 s on 16 vCPUs (AMD EPYC).", "r²SCAN+rVV10 single point with band energies (10 atoms, 160 k-points, bands at 112 k-points): 10 s on 16 vCPUs (AMD EPYC).", "r²SCAN+rVV10 single point with density of states (10 atoms, 81 k-points, 648-point k-mesh for the density of states): 9 s on 16 vCPUs (AMD EPYC).", "r²SCAN+rVV10+SOC single point with density of states (10 atoms, 81 k-points, 648-point k-mesh for the density of states): 58 s on 16 vCPUs (Intel Xeon).", "Together these used 43 vCPU-minutes."]}}